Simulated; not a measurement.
{"material": "amorphous SiO₂/largely crystalline HfO₂ with an oxide layer of 75% Al and 25% Y", "family": "dipole layers between amorphous silica and largely crystalline hafnia", "design": {"dopant": "Al", "codopant": "Y", "share": 25}, "added_cations_1e14_per_cm2": {"Al": 5.44, "Y": 1.81}, "method": "Learned potentials made this structure. NEP89 quenched the two films, and PET-MAD relaxed them, and then, with every mass set to 25 u, melted the middle of the stack at 5000 K, held it at 3200 K for 4.5 ps, cooled it to 1400 K in 9 ps and then to 100 K, and relaxed it. r²SCAN at 500 eV (PAW, Γ point, dipole correction) then relaxed it for up to 12 steps, towards 0.12 eV/Å. Atoms tagged 0 stayed where the potentials put them, and those tagged 2 moved as one body. The undoped stacks' and crystalline oxides' values were calculated beforehand in the DFT code, with the same PAW files. A threshold shift is the vacuum step of a blank, which is the same stack with a layer of HfO₂, less this stack's.", "check_against_measurements": "This method missed its check: for six elements, differences between mean shifts were 0.32 V off, where 0.25 was allowed and predicting no change gives 0.44. That supports a large change's direction, and not its size. The other quantities are unchecked. Measured with Al alone, in other stacks: +40 mV for each 10¹⁴/cm² (Suarez-Segovia et al., IEEE Electron Device Letters), and +0.12 V for 0.56 nm of its oxide (Zheng et al., IEEE Transactions on Electron Devices, 2022). Measured with Y alone, in other stacks: −0.14 V for 0.1 nm of its oxide, and −0.22 V for 0.7 nm (Zheng et al., IEEE Transactions on Electron Devices, 2022).", "limits": "There is no silicon channel, gate metal or fixed charge, and the layer was put at the interface by hand. The potentials have no explicit long-range electrostatics. PET-MAD's energies favour large dipoles more than r²SCAN's do, so it probably exaggerates differences between layers. The slab's free faces can set its gap. The melt's height is fixed by an assumed volume for each oxide, which the added thickness mostly repeats.", "note": "This is one small glass. Its step scatters from glass to glass by 0.6 to 1.2 V, depending on the layer, so only the mean of many is a prediction. A state's shares are as the DFT code divides it among the atoms, and another division would give other shares.", "zero_of_the_shifts": "The blank only adds HfO₂ to HfO₂, which should shift nothing, yet its vacuum step lies 0.26 ± 0.05 V from that of the stack with no layer, for an unknown cause. So the zero of these shifts is unsure by about that much, and those from the blank were mostly more negative than the measured ones. This layer's mean shift is negative from the blank and positive from the stack with no layer, so the calculation doesn't show which way it moves a threshold.", "threshold_shift_of_all_cells_V": {"mean": -0.074, "standard_error": 0.081, "cells": 128, "mean_from_the_stack_with_no_layer": 0.19}, "r2SCAN": {"vacuum_step_hafnia_less_silica_eV": -1.278, "slab_gap_eV": 4.536, "highest_filled_state_shares": {"O": 0.95, "Si": 0.0, "Hf": 0.04, "Al": 0.0, "Y": 0.0}, "lowest_empty_state_shares": {"O": 0.39, "Si": 0.0, "Hf": 0.61, "Al": 0.0, "Y": 0.0}, "threshold_shift_V": -0.618, "largest_force_left_eV_per_angstrom": 0.075, "dopants": {"Al": {"effective_coordination_number": 4.0, "oxygen_bond_angstrom": 1.778, "share_of_its_oxygens_on_Si": 0.43, "share_of_its_oxygens_on_Hf": 0.7}, "Y": {"effective_coordination_number": 5.15, "oxygen_bond_angstrom": 2.237, "share_of_its_oxygens_on_Si": 0.22, "share_of_its_oxygens_on_Hf": 0.89}}, "Si_O_Si_bridges": 41, "oxygens_on_one_Si": 14, "O_O_bonds": 0}, "structure_from_the_learned_potentials": {"cell_angstrom": [10.5, 10.5, 29.0], "elements": "O O O O Si Si O Si Si Si Si O O Si O O O O Si O O O Si O O O Si Si O Si Si Si Si O O O O Si O O O Si O Si O O O O Si O O O O O O Si Si O Si O O O O O Si O O O O Si O O Hf O O O O O O O O O O O O O O Hf O Hf O Hf O O Hf O O O O O Hf Hf O Hf O O O O O Hf O Hf Hf Hf O Hf O Hf O Hf O O O O O O Hf Hf Hf O Hf O O O Hf Hf Hf O O O O Hf Hf O O Al Al O O O O Al O O O Y O O Al Al Y Al O O", "tags": "11100110101111110100100100100100010101110111101110000011010011101010010111211112112221122211221212112121222222211222121212121112221211212112111211111111111111111111", "positions_angstrom": [[9.697, 3.325, 12.432], [8.929, 7.48, 11.131], [2.452, 8.334, 12.42], [1.158, 9.436, 7.467], [10.282, 9.322, 8.274], [7.486, 7.655, 11.837], [4.921, 8.42, 12.954], [3.871, 9.848, 6.782], [0.665, 3.903, 12.508], [7.702, 5.45, 6.733], [3.61, 0.323, 9.663], [1.458, 4.147, 11.047], [0.831, 6.766, 10.556], [0.615, 7.614, 15.866], [4.018, 6.754, 11.08], [2.65, 4.1, 14.894], [6.388, 6.367, 6.534], [0.145, 8.952, 12.406], [8.786, 3.986, 9.126], [4.925, 8.612, 6.612], [10.241, 4.656, 9.268], [4.45, 1.598, 9.103], [5.206, 7.167, 7.295], [2.602, 0.247, 18.229], [5.641, 7.363, 8.86], [8.546, 9.056, 5.694], [3.733, 7.398, 12.538], [4.771, 2.083, 7.59], [7.656, 3.997, 5.999], [1.051, 5.296, 9.898], [1.164, 9.407, 5.856], [3.706, 4.853, 8.19], [9.131, 0.048, 6.097], [4.838, 4.981, 9.391], [3.899, 6.18, 7.254], [8.091, 3.813, 10.567], [9.299, 10.493, 7.726], [8.126, 3.85, 12.224], [8.77, 2.287, 16.401], [7.628, 7.809, 13.453], [9.624, 7.906, 7.813], [10.406, 8.1, 11.017], [9.709, 7.081, 15.233], [10.069, 3.231, 16.153], [4.429, 10.034, 10.824], [0.422, 7.996, 5.448], [2.3, 1.056, 10.294], [6.549, 6.46, 11.179], [5.31, 6.376, 10.13], [3.931, 3.467, 7.358], [6.352, 2.299, 7.458], [4.395, 0.877, 6.547], [0.125, 0.099, 5.39], [2.744, 9.601, 5.597], [1.29, 8.639, 14.828], [1.469, 9.227, 13.339], [9.46, 7.758, 6.178], [0.02, 9.229, 9.856], [7.792, 2.586, 6.804], [8.871, 6.288, 5.957], [8.148, 5.211, 13.094], [6.826, 9.08, 11.351], [9.209, 9.815, 15.518], [8.246, 1.367, 5.814], [5.47, 9.67, 12.017], [8.867, 2.793, 8.015], [0.564, 2.16, 15.425], [2.251, 5.004, 8.889], [7.91, 5.144, 8.339], [2.144, 5.536, 14.431], [3.472, 9.816, 8.37], [1.649, 2.632, 12.771], [2.337, 1.945, 14.574], [1.638, 6.305, 15.781], [1.452, 9.402, 23.607], [8.333, 7.818, 17.834], [4.41, 2.244, 14.273], [7.37, 6.217, 15.903], [5.77, 7.619, 17.967], [6.694, 5.904, 23.61], [3.119, 9.271, 20.008], [5.368, 0.271, 17.804], [1.766, 7.652, 21.79], [9.51, 9.407, 23.557], [9.506, 5.912, 23.565], [3.192, 1.972, 16.469], [0.448, 2.398, 19.741], [5.547, 0.655, 23.178], [4.297, 4.162, 21.597], [8.139, 5.908, 22.088], [5.693, 5.853, 19.731], [4.478, 7.595, 19.538], [4.296, 0.655, 21.592], [7.022, 4.157, 21.794], [7.094, 6.021, 18.107], [7.021, 0.656, 21.794], [3.149, 5.832, 20.005], [4.252, 5.914, 23.555], [2.846, 7.549, 18.211], [3.044, 4.38, 17.941], [5.55, 4.156, 23.182], [4.299, 0.536, 19.459], [7.02, 7.656, 21.796], [4.536, 4.165, 19.466], [1.77, 0.655, 21.79], [9.549, 0.656, 21.604], [9.508, 2.406, 23.559], [6.695, 9.406, 23.61], [1.767, 4.158, 21.784], [2.884, 9.404, 22.074], [4.253, 9.407, 23.547], [6.842, 9.376, 18.279], [1.807, 2.155, 18.157], [0.304, 0.654, 23.185], [9.548, 4.158, 21.605], [5.546, 7.655, 23.182], [5.783, 4.391, 17.732], [0.305, 4.155, 23.186], [8.378, 9.377, 19.921], [0.302, 7.653, 23.188], [8.419, 2.401, 19.856], [1.451, 5.901, 23.608], [5.607, 9.375, 19.861], [1.451, 2.408, 23.601], [0.346, 3.628, 17.548], [3.125, 2.367, 19.795], [7.132, 2.572, 17.98], [2.887, 5.906, 22.077], [8.137, 9.406, 22.086], [4.254, 2.407, 23.546], [9.786, 4.127, 19.423], [6.695, 2.406, 23.606], [0.42, 9.359, 19.613], [6.154, 2.296, 16.257], [8.139, 2.406, 22.084], [9.71, 7.712, 19.346], [2.886, 2.407, 22.072], [5.627, 2.388, 19.377], [8.293, 4.266, 18.051], [9.549, 7.653, 21.604], [8.462, 6.023, 19.856], [7.968, 8.288, 15.336], [9.675, 0.652, 19.522], [4.296, 7.654, 21.594], [8.138, 0.539, 17.996], [9.358, 0.63, 16.583], [2.618, 2.488, 11.236], [5.668, 0.414, 13.021], [3.415, 6.302, 13.717], [0.19, 0.818, 17.733], [9.716, 4.452, 15.258], [2.162, 5.901, 18.501], [0.956, 5.268, 13.326], [6.542, 9.381, 16.097], [2.129, 0.17, 13.67], [4.507, 3.751, 16.06], [4.234, 2.739, 11.612], [0.468, 5.914, 19.083], [8.608, 5.63, 14.74], [5.378, 2.18, 12.757], [5.216, 0.532, 15.622], [1.883, 9.115, 18.575], [0.562, 8.21, 17.38], [6.955, 2.902, 12.742]]}, "structure_after_r2SCAN": {"cell_angstrom": [10.5, 10.5, 29.0], "elements": "O O O O Si Si O Si Si Si Si O O Si O O O O Si O O O Si O O O Si Si O Si Si Si Si O O O O Si O O O Si O Si O O O O Si O O O O O O Si Si O Si O O O O O Si O O O O Si O O Hf O O O O O O O O O O O O O O Hf O Hf O Hf O O Hf O O O O O Hf Hf O Hf O O O O O Hf O Hf Hf Hf O Hf O Hf O Hf O O O O O O Hf Hf Hf O Hf O O O Hf Hf Hf O O O O Hf Hf O O Al Al O O O O Al O O O Y O O Al Al Y Al O O", "tags": "11100110101111110100100100100100010101110111101110000011010011101010010111211112112221122211221212112121222222211222121212121112221211212112111211111111111111111111", "positions_angstrom": [[9.74, 3.024, 12.259], [8.957, 7.314, 11.016], [2.413, 7.988, 12.383], [1.158, 9.436, 7.467], [10.282, 9.322, 8.274], [7.522, 7.43, 11.732], [4.885, 8.231, 12.914], [3.871, 9.848, 6.782], [0.692, 3.609, 12.447], [7.702, 5.45, 6.733], [3.659, 0.28, 9.66], [1.52, 3.972, 11.016], [0.879, 6.663, 10.571], [0.654, 7.127, 15.787], [4.076, 6.6, 11.014], [2.797, 3.716, 14.788], [6.388, 6.367, 6.534], [0.133, 8.749, 12.396], [8.786, 3.986, 9.126], [4.925, 8.612, 6.612], [10.243, 4.605, 9.331], [4.45, 1.598, 9.103], [5.206, 7.167, 7.295], [2.644, -0.411, 18.112], [5.641, 7.363, 8.86], [8.546, 9.056, 5.694], [3.751, 7.145, 12.495], [4.771, 2.083, 7.59], [7.656, 3.997, 5.999], [1.082, 5.194, 9.937], [1.164, 9.407, 5.856], [3.706, 4.853, 8.19], [9.131, 0.048, 6.097], [4.895, 4.903, 9.316], [3.899, 6.18, 7.254], [8.054, 3.7, 10.521], [9.299, 10.493, 7.726], [8.169, 3.576, 12.156], [8.831, 1.673, 16.321], [7.618, 7.499, 13.339], [9.624, 7.906, 7.813], [10.418, 7.973, 10.968], [9.768, 6.538, 15.163], [10.125, 2.62, 16.078], [4.476, 9.94, 10.789], [0.422, 7.996, 5.448], [2.332, 0.951, 10.289], [6.616, 6.222, 11.086], [5.366, 6.276, 10.064], [3.931, 3.467, 7.358], [6.352, 2.299, 7.458], [4.395, 0.877, 6.547], [0.125, 0.099, 5.39], [2.744, 9.601, 5.597], [1.293, 8.221, 14.788], [1.465, 8.881, 13.327], [9.46, 7.758, 6.178], [0.033, 9.156, 9.856], [7.792, 2.586, 6.804], [8.871, 6.288, 5.957], [8.243, 4.89, 13.078], [6.809, 8.82, 11.245], [9.228, 9.213, 15.429], [8.246, 1.367, 5.814], [5.494, 9.438, 11.948], [8.867, 2.793, 8.015], [0.65, 1.604, 15.336], [2.251, 5.004, 8.889], [7.91, 5.144, 8.339], [2.265, 5.152, 14.352], [3.472, 9.816, 8.37], [1.674, 2.344, 12.702], [2.414, 1.561, 14.465], [1.734, 5.878, 15.705], [1.487, 8.715, 23.512], [8.372, 7.18, 17.755], [4.486, 1.807, 14.238], [7.433, 5.617, 15.837], [5.804, 6.96, 17.876], [6.73, 5.217, 23.515], [3.147, 8.617, 19.911], [5.395, -0.358, 17.71], [1.802, 6.965, 21.696], [9.545, 8.72, 23.463], [9.542, 5.224, 23.47], [3.221, 1.432, 16.375], [0.49, 1.724, 19.65], [5.582, -0.033, 23.084], [4.332, 3.474, 21.502], [8.174, 5.221, 21.993], [5.732, 5.207, 19.657], [4.511, 6.943, 19.445], [4.332, -0.032, 21.497], [7.058, 3.469, 21.699], [7.153, 5.378, 18.057], [7.057, -0.031, 21.699], [3.183, 5.167, 19.92], [4.288, 5.227, 23.46], [2.866, 6.9, 18.144], [3.124, 3.777, 17.848], [5.586, 3.469, 23.087], [4.334, -0.113, 19.361], [7.056, 6.969, 21.702], [4.578, 3.508, 19.391], [1.805, -0.033, 21.695], [9.584, -0.031, 21.509], [9.544, 1.719, 23.464], [6.731, 8.719, 23.515], [1.803, 3.471, 21.69], [2.92, 8.717, 21.979], [4.289, 8.72, 23.452], [6.859, 8.731, 18.183], [1.843, 1.48, 18.039], [0.34, -0.033, 23.09], [9.583, 3.471, 21.51], [5.582, 6.968, 23.088], [5.876, 3.732, 17.693], [0.34, 3.468, 23.091], [8.405, 8.717, 19.826], [0.337, 6.966, 23.094], [8.457, 1.732, 19.754], [1.486, 5.214, 23.513], [5.634, 8.719, 19.764], [1.487, 1.721, 23.506], [0.404, 2.998, 17.474], [3.159, 1.709, 19.685], [7.184, 1.935, 17.909], [2.923, 5.219, 21.982], [8.172, 8.719, 21.991], [4.289, 1.72, 23.451], [9.844, 3.459, 19.339], [6.731, 1.718, 23.511], [0.462, 8.715, 19.56], [6.202, 1.67, 16.191], [8.174, 1.718, 21.99], [9.746, 7.07, 19.26], [2.921, 1.72, 21.977], [5.664, 1.726, 19.298], [8.367, 3.624, 17.964], [9.585, 6.966, 21.509], [8.504, 5.373, 19.766], [7.978, 7.717, 15.245], [9.716, -0.015, 19.431], [4.332, 6.967, 21.499], [8.175, -0.118, 17.895], [9.376, 0.008, 16.501], [2.695, 2.369, 11.207], [5.808, 0.126, 12.974], [3.479, 5.983, 13.619], [0.219, 0.173, 17.631], [9.792, 3.844, 15.17], [2.202, 5.251, 18.423], [1.005, 4.928, 13.319], [6.544, 8.773, 16.011], [2.215, -0.224, 13.639], [4.584, 3.197, 16.027], [4.296, 2.545, 11.671], [0.51, 5.266, 18.996], [8.722, 5.077, 14.742], [5.46, 1.875, 12.737], [5.233, -0.048, 15.513], [1.91, 8.471, 18.498], [0.582, 7.647, 17.321], [7.031, 2.599, 12.685]]}, "run_times": ["melt and quench of 2 cells with the learned potential PET-MAD, 64 runs (164 atoms): 2,008 to 5,995 s each on 4 vCPUs (AMD EPYC, Intel Xeon).", "r²SCAN relaxation, 128 runs (164 atoms): 88 to 833 s each on 16 vCPUs (AMD EPYC, Intel Xeon).", "HSE06 single point, 4 runs (164 atoms): 411 to 614 s each on 16 vCPUs (AMD EPYC)."]}